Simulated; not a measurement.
{"material": "amorphous SiO₂/largely crystalline HfO₂ with an oxide layer of 75% Al and 25% Li", "family": "dipole layers between amorphous silica and largely crystalline hafnia", "design": {"dopant": "Al", "codopant": "Li", "share": 25}, "added_cations_1e14_per_cm2": {"Al": 5.44, "Li": 1.81}, "method": "Learned potentials made this structure. NEP89 quenched the two films, and PET-MAD relaxed them, and then, with every mass set to 25 u, melted the middle of the stack at 5000 K, held it at 3200 K for 4.5 ps, cooled it to 1400 K in 9 ps and then to 100 K, and relaxed it. r²SCAN at 500 eV (PAW, Γ point, dipole correction) then relaxed it for up to 12 steps, towards 0.12 eV/Å. Atoms tagged 0 stayed where the potentials put them, and those tagged 2 moved as one body. The undoped stacks' and crystalline oxides' values were calculated beforehand in the DFT code, with the same PAW files. A threshold shift is the vacuum step of a blank, which is the same stack with a layer of HfO₂, less this stack's.", "check_against_measurements": "This method missed its check: for six elements, differences between mean shifts were 0.32 V off, where 0.25 was allowed and predicting no change gives 0.44. That supports a large change's direction, and not its size. The other quantities are unchecked. Measured with Al alone, in other stacks: +40 mV for each 10¹⁴/cm² (Suarez-Segovia et al., IEEE Electron Device Letters), and +0.12 V for 0.56 nm of its oxide (Zheng et al., IEEE Transactions on Electron Devices, 2022). No measured shift was compared for Li.", "limits": "There is no silicon channel, gate metal or fixed charge, and the layer was put at the interface by hand. The potentials have no explicit long-range electrostatics. PET-MAD's energies favour large dipoles more than r²SCAN's do, so it probably exaggerates differences between layers. The slab's free faces can set its gap. The melt's height is fixed by an assumed volume for each oxide, which the added thickness mostly repeats.", "note": "This is one small glass. Its step scatters from glass to glass by 0.6 to 1.2 V, depending on the layer, so only the mean of many is a prediction. A state's shares are as the DFT code divides it among the atoms, and another division would give other shares.", "zero_of_the_shifts": "The blank only adds HfO₂ to HfO₂, which should shift nothing, yet its vacuum step lies 0.26 ± 0.05 V from that of the stack with no layer, for an unknown cause. So the zero of these shifts is unsure by about that much, and those from the blank were mostly more negative than the measured ones.", "threshold_shift_of_all_cells_V": {"mean": -0.305, "standard_error": 0.081, "cells": 128, "mean_from_the_stack_with_no_layer": -0.041}, "r2SCAN": {"vacuum_step_hafnia_less_silica_eV": -0.869, "slab_gap_eV": 4.434, "highest_filled_state_shares": {"O": 0.95, "Si": 0.0, "Hf": 0.03, "Al": 0.01, "Li": 0.0}, "lowest_empty_state_shares": {"O": 0.4, "Si": 0.0, "Hf": 0.6, "Al": 0.0, "Li": 0.0}, "threshold_shift_V": -0.421, "largest_force_left_eV_per_angstrom": 0.094, "dopants": {"Al": {"effective_coordination_number": 4.55, "oxygen_bond_angstrom": 1.828, "share_of_its_oxygens_on_Si": 0.32, "share_of_its_oxygens_on_Hf": 0.59}, "Li": {"effective_coordination_number": 2.63, "oxygen_bond_angstrom": 1.955, "share_of_its_oxygens_on_Si": 0.67, "share_of_its_oxygens_on_Hf": 0.33}}, "Si_O_Si_bridges": 42, "oxygens_on_one_Si": 12, "O_O_bonds": 0}, "structure_from_the_learned_potentials": {"cell_angstrom": [10.5, 10.5, 28.0], "elements": "O Si O Si O O O Si Si Si Si O O O O O O O Si O O O O O O O O Si Si O O O Si Si Si Si O O O O O Si O Si Si O O Si O O O Si Si Si O O Si O O O O O O O O O O Si Si O O Si O O O Hf Hf O O O O Hf Hf O O Hf O O O Hf Hf O Hf O O O O O O Hf Hf Hf O Hf Hf O O O O O O O O O Hf Hf Hf O O O O Hf Hf O O O Hf O O Hf O Hf Hf O Hf O O O O Hf O O O O Al O Al Al O Li O Al O O O O O Al Li Al O O", "tags": "000111001000100001110011001000101100001100001110000111111100111110111110122111221122221221111121112222111211111111122221222222111121212122122222111111111111111111", "positions_angstrom": [[5.39, 8.342, 5.735], [2.246, 3.444, 5.819], [2.34, 6.485, 7.803], [3.61, 8.974, 10.811], [9.092, 5.226, 10.514], [7.074, 9.252, 12.752], [1.194, 2.421, 5.101], [0.856, 8.887, 6.317], [8.944, 4.099, 9.376], [4.861, 2.137, 6.433], [2.404, 6.354, 6.174], [0.125, 1.775, 7.426], [7.517, 8.374, 9.231], [1.341, 10.381, 5.88], [5.27, 7.155, 8.05], [6.27, 3.005, 6.445], [5.158, 4.375, 8.294], [3.328, 3.87, 9.876], [2.076, 1.211, 11.058], [9.201, 4.301, 15.654], [3.773, 2.955, 5.526], [7.704, 4.504, 8.329], [10.429, 2.18, 14.222], [5.561, 8.048, 14.588], [3.962, 6.274, 5.805], [1.108, 8.76, 7.915], [2.63, 8.126, 9.854], [6.443, 4.4, 7.298], [5.823, 9.786, 6.348], [7.312, 9.922, 5.76], [8.836, 9.982, 10.764], [1.628, 7.661, 5.579], [4.841, 3.581, 15.46], [7.047, 1.88, 10.464], [0.986, 2.712, 8.406], [5.941, 8.342, 8.906], [6.418, 5.698, 6.306], [5.719, 9.681, 7.977], [3.184, 0.076, 10.729], [10.292, 6.192, 12.606], [4.353, 1.982, 7.984], [0.433, 1.247, 5.923], [5.031, 0.62, 5.875], [8.786, 10.09, 6.312], [0.208, 0.746, 13.552], [5.113, 8.656, 10.254], [3.566, 8.584, 12.344], [1.553, 7.498, 8.816], [9.752, 8.802, 6.049], [9.444, 0.815, 5.46], [1.853, 4.984, 5.484], [2.669, 4.05, 11.357], [0.042, 5.762, 11.068], [6.906, 8.97, 14.371], [0.926, 0.756, 12.083], [2.811, 2.467, 11.86], [8.105, 10.37, 12.188], [5.605, 2.66, 10.348], [0.121, 3.906, 9.053], [8.699, 10.322, 7.928], [6.934, 0.591, 9.53], [4.579, 5.082, 14.853], [7.276, 1.296, 11.971], [0.499, 6.786, 9.843], [1.512, 1.783, 9.641], [2.088, 3.343, 7.418], [1.165, 4.577, 11.225], [8.055, 9.925, 9.338], [4.565, 3.154, 9.135], [8.352, 2.739, 10.043], [9.263, 10.49, 13.291], [5.295, 6.881, 6.448], [8.197, 8.273, 14.995], [7.9, 0.58, 22.895], [7.572, 9.33, 21.081], [4.867, 5.758, 18.768], [7.56, 0.391, 17.341], [6.043, 6.444, 17.024], [10.341, 0.585, 22.844], [5.043, 9.336, 20.885], [3.234, 7.199, 14.671], [2.197, 4.068, 17.425], [1.21, 4.08, 21.37], [2.649, 4.078, 22.897], [5.09, 7.584, 22.843], [9.046, 5.83, 22.47], [1.026, 4.029, 19.236], [7.9, 4.08, 22.899], [2.323, 2.33, 21.082], [10.03, 2.303, 18.788], [7.663, 4.408, 17.395], [6.32, 4.295, 19.055], [10.394, 5.579, 14.543], [3.682, 0.419, 18.643], [2.65, 0.579, 22.896], [8.512, 6.292, 17.847], [8.912, 0.568, 18.912], [0.91, 0.7, 19.256], [7.572, 2.331, 21.083], [3.794, 5.829, 22.471], [3.795, 9.328, 22.47], [6.46, 4.081, 21.372], [3.539, 7.524, 19.156], [10.184, 5.711, 18.845], [10.337, 9.572, 18.807], [2.322, 9.33, 21.082], [3.509, 5.849, 17.126], [3.882, 10.312, 14.718], [6.262, 7.495, 19.278], [3.717, 3.896, 18.812], [6.134, 3.798, 16.358], [8.374, 2.456, 17.246], [5.087, 2.397, 14.358], [0.723, 7.612, 19.207], [4.786, 2.003, 18.63], [1.209, 0.58, 21.371], [9.046, 2.33, 22.472], [10.341, 4.085, 22.841], [10.295, 2.337, 20.886], [9.013, 4.08, 18.989], [7.901, 7.58, 22.896], [1.21, 7.58, 21.368], [9.045, 9.33, 22.471], [2.65, 7.578, 22.894], [10.294, 9.339, 20.885], [10.294, 5.839, 20.885], [4.783, 9.213, 18.687], [8.828, 8.873, 17.554], [6.257, 0.658, 19.238], [2.216, 7.503, 17.595], [2.322, 5.828, 21.082], [9.95, 9.123, 15.626], [6.46, 7.58, 21.37], [5.656, 1.296, 16.898], [6.459, 0.579, 21.37], [3.578, 3.022, 16.358], [7.573, 5.829, 21.084], [10.341, 7.585, 22.841], [3.889, 8.429, 16.872], [3.795, 2.329, 22.472], [5.045, 2.336, 20.888], [5.09, 4.084, 22.843], [5.091, 0.581, 22.842], [5.044, 5.838, 20.887], [3.104, 5.56, 13.987], [9.285, 0.555, 16.116], [5.201, 0.828, 15.229], [3.925, 8.709, 14.011], [3.46, 4.97, 12.382], [2.313, 10.315, 15.867], [1.678, 4.837, 14.702], [7.309, 7.66, 17.735], [0.589, 2.698, 17.046], [6.379, 9.189, 17.437], [6.724, 10.452, 15.041], [0.892, 10.171, 14.561], [0.184, 7.288, 15.345], [4.665, 6.873, 15.886], [4.67, 2.343, 12.55], [9.71, 2.434, 15.84], [1.031, 9.192, 17.141], [1.026, 5.775, 17.36]]}, "structure_after_r2SCAN": {"cell_angstrom": [10.5, 10.5, 28.0], "elements": "O Si O Si O O O Si Si Si Si O O O O O O O Si O O O O O O O O Si Si O O O Si Si Si Si O O O O O Si O Si Si O O Si O O O Si Si Si O O Si O O O O O O O O O O Si Si O O Si O O O Hf Hf O O O O Hf Hf O O Hf O O O Hf Hf O Hf O O O O O O Hf Hf Hf O Hf Hf O O O O O O O O O Hf Hf Hf O O O O Hf Hf O O O Hf O O Hf O Hf Hf O Hf O O O O Hf O O O O Al O Al Al O Li O Al O O O O O Al Li Al O O", "tags": "000111001000100001110011001000101100001100001110000111111100111110111110122111221122221221111121112222111211111111122221222222111121212122122222111111111111111111", "positions_angstrom": [[5.39, 8.342, 5.735], [2.246, 3.444, 5.819], [2.34, 6.485, 7.803], [3.625, 8.991, 10.789], [9.104, 5.215, 10.513], [7.302, 9.169, 12.623], [1.194, 2.421, 5.101], [0.856, 8.887, 6.317], [8.948, 4.094, 9.37], [4.861, 2.137, 6.433], [2.404, 6.354, 6.174], [0.125, 1.775, 7.426], [7.52, 8.375, 9.231], [1.341, 10.381, 5.88], [5.27, 7.155, 8.05], [6.27, 3.005, 6.445], [5.158, 4.375, 8.294], [3.338, 3.862, 9.835], [2.171, 1.23, 10.983], [9.453, 4.386, 15.512], [3.773, 2.955, 5.526], [7.704, 4.504, 8.329], [10.583, 2.271, 14.013], [5.734, 8.095, 14.428], [3.962, 6.274, 5.805], [1.108, 8.76, 7.915], [2.616, 8.136, 9.866], [6.443, 4.4, 7.298], [5.823, 9.786, 6.348], [7.312, 9.922, 5.76], [8.957, 10.017, 10.686], [1.628, 7.661, 5.579], [5.154, 3.684, 15.247], [7.083, 1.858, 10.465], [0.986, 2.712, 8.406], [5.941, 8.342, 8.906], [6.418, 5.698, 6.306], [5.719, 9.681, 7.977], [3.278, 0.105, 10.645], [10.365, 6.238, 12.553], [4.353, 1.982, 7.984], [0.433, 1.247, 5.923], [5.031, 0.62, 5.875], [8.786, 10.09, 6.312], [0.352, 0.808, 13.419], [5.12, 8.634, 10.252], [3.584, 8.656, 12.333], [1.553, 7.498, 8.816], [9.752, 8.802, 6.049], [9.444, 0.815, 5.46], [1.853, 4.984, 5.484], [2.705, 4.068, 11.318], [0.064, 5.756, 11.034], [7.099, 8.983, 14.25], [0.975, 0.753, 11.921], [2.867, 2.484, 11.823], [8.259, 10.372, 12.13], [5.632, 2.645, 10.35], [0.121, 3.906, 9.053], [8.699, 10.322, 7.928], [6.94, 0.56, 9.55], [4.857, 5.186, 14.638], [7.384, 1.274, 11.957], [0.488, 6.773, 9.803], [1.586, 1.79, 9.584], [2.088, 3.343, 7.418], [1.196, 4.577, 11.203], [8.077, 9.916, 9.333], [4.586, 3.143, 9.132], [8.366, 2.726, 10.016], [9.423, 10.49, 13.232], [5.295, 6.881, 6.448], [8.358, 8.298, 14.965], [8.283, 0.695, 22.668], [7.954, 9.445, 20.854], [5.188, 5.851, 18.564], [7.858, 0.504, 17.193], [6.342, 6.537, 16.827], [10.723, 0.7, 22.617], [5.426, 9.451, 20.658], [3.408, 7.261, 14.61], [2.507, 4.168, 17.196], [1.592, 4.194, 21.143], [3.032, 4.193, 22.67], [5.473, 7.699, 22.616], [9.428, 5.945, 22.243], [1.38, 4.155, 19.005], [8.282, 4.194, 22.672], [2.705, 2.444, 20.856], [10.365, 2.408, 18.588], [7.98, 4.511, 17.208], [6.654, 4.385, 18.858], [10.644, 5.658, 14.46], [4.056, 0.523, 18.469], [3.032, 0.694, 22.669], [8.838, 6.4, 17.623], [9.274, 0.675, 18.718], [1.274, 0.815, 19.02], [7.955, 2.446, 20.856], [4.177, 5.944, 22.244], [4.178, 9.443, 22.243], [6.842, 4.196, 21.145], [3.866, 7.612, 18.931], [10.516, 5.824, 18.626], [10.698, 9.691, 18.596], [2.704, 9.445, 20.855], [3.815, 5.928, 16.932], [4.108, 10.435, 14.594], [6.621, 7.604, 19.052], [4.059, 3.988, 18.58], [6.447, 3.924, 16.135], [8.669, 2.557, 17.084], [5.381, 2.496, 14.147], [1.083, 7.715, 18.97], [5.14, 2.122, 18.438], [1.591, 0.695, 21.144], [9.428, 2.445, 22.245], [10.723, 4.2, 22.614], [10.677, 2.452, 20.659], [9.359, 4.194, 18.784], [8.283, 7.694, 22.669], [1.592, 7.695, 21.141], [9.428, 9.444, 22.244], [3.032, 7.693, 22.668], [10.676, 9.454, 20.658], [10.676, 5.954, 20.658], [5.098, 9.285, 18.473], [9.151, 8.98, 17.387], [6.654, 0.821, 19.016], [2.519, 7.607, 17.336], [2.705, 5.943, 20.855], [10.173, 9.204, 15.449], [6.842, 7.695, 21.144], [5.972, 1.417, 16.685], [6.841, 0.694, 21.143], [3.876, 3.128, 16.117], [7.955, 5.944, 20.857], [10.723, 7.7, 22.614], [4.212, 8.52, 16.673], [4.177, 2.444, 22.245], [5.427, 2.45, 20.661], [5.472, 4.199, 22.616], [5.473, 0.696, 22.616], [5.426, 5.953, 20.66], [3.325, 5.645, 13.864], [9.549, 0.656, 15.929], [5.469, 0.93, 15.041], [4.07, 8.801, 13.968], [3.564, 5.015, 12.256], [2.503, 10.563, 15.705], [1.922, 4.889, 14.578], [7.634, 7.766, 17.482], [0.884, 2.791, 16.818], [6.693, 9.298, 17.228], [6.942, 10.504, 14.804], [1.123, 10.281, 14.399], [0.447, 7.407, 15.157], [4.945, 6.918, 15.709], [4.77, 2.456, 12.407], [9.96, 2.519, 15.667], [1.338, 9.303, 16.903], [1.316, 5.871, 17.102]]}, "run_times": ["melt and quench of 2 cells with the learned potential PET-MAD, 64 runs (162 atoms): 2,732 to 5,122 s each on 4 vCPUs (AMD EPYC, Intel Xeon).", "r²SCAN relaxation, 128 runs (162 atoms): 128 to 1,038 s each on 16 vCPUs (AMD EPYC, Intel Xeon).", "HSE06 single point, 4 runs (162 atoms): 562 to 957 s each on 16 vCPUs (AMD EPYC, Intel Xeon)."]}